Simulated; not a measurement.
{"formula": "MgS", "space_group": "R3m", "property": "band gap", "method": {"name": "HSE06, without phonons or spin–orbit coupling, but for the values that name the coupling", "program": "dft"}, "structure": {"cell": {"a": 4.015, "c": 39.012}, "sites": [["Mg", "3a", 0, 0, 0], ["Mg", "3a", 0, 0, 0.1662], ["Mg", "3a", 0, 0, 0.4164], ["Mg", "3a", 0, 0, 0.5831], ["S", "3a", 0, 0, 0.1033], ["S", "3a", 0, 0, 0.3536], ["S", "3a", 0, 0, 0.5201], ["S", "3a", 0, 0, 0.937]], "relaxed_in": "r²SCAN", "starting_structure": "a calculated one from the Alexandria database"}, "values": {"band_gap_eV": 4.53, "gap_type": "direct", "valence_top_at": "Γ", "conduction_bottom_at": "Γ", "least_direct_gap_eV": 4.53, "band_gap_with_spin_orbit_eV": 4.52}, "ground_state": {"method": "r²SCAN", "program": "dft", "energy_above_hull_meV_per_atom": 27, "band_gap_eV": 4.14, "magnetic_order": "none"}, "notes_on_the_results": {"notes": ["The gap with spin–orbit coupling is HSE06's, less the 0.01 eV that the coupling takes from the gap in r²SCAN on this structure.", "The remaining notes are on the crystal's structure and ground state.", "The crystal lies 27 meV per atom above another structure of this formula, a measured one (COD 9008672) in space group Fm-3m."], "on_the_method": {"known_error": "In our tests on crystals other than halides to which it gave 4 to 6 eV, HSE06 missed 14 measured band gaps by 0.4 eV on average, nearly always too narrow, and 28 edges of absorption by as much, either way."}}, "run_times": {"this_property": ["HSE06 single point with band energies (8 atoms, 49 k-points, bands at 4 k-points): 23 s on 16 vCPUs (AMD EPYC).", "r²SCAN+SOC single point with band energies (8 atoms, 64 k-points, with a search for the band edges over many further k-points): 13 s on 16 vCPUs (AMD EPYC).", "Together these used 9.6 vCPU-minutes.", "Of these, the runs added for a study of the band edges with spin–orbit coupling (methods run: r²SCAN+SOC) used 3.5 vCPU-minutes.", "A calculation may also rest on runs that weren't added for it."]}}